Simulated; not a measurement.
{"formula": "Na5TcO6", "space_group": "C2/m", "property": "relaxed structure and formation energy", "method": {"name": "r²SCAN", "program": "dft", "known_error": "On oxides and halides in our tests, it missed measured formation enthalpies by 0.07 eV per atom and volumes by 1% on average. Its competing phases and elements may have used any of our builds. Put on one zero, their energies agreed within 0.13 meV per atom in nine of ten, but about one magnetic run in fifty ended in another state."}, "notes": ["A learned potential took the relaxation's first steps, and DFT finished it. No distortion of lower symmetry was looked for, except any that an order of spins or orbitals brings, so the crystal may be unstable against one.", "The hull is built from a list of measured and predicted phases of these elements, in the same method. Most of those were relaxed by a learned potential and then loosely by DFT, which in a few left the potential's cell as it was.", "In our tests the cohesive energies of 22 transition metals missed by 0.4 eV per atom on average, and a compound carries its elements' errors in proportion.", "The density takes Tc's mass number as 98.", "A label such as Na1 counts that element's sites, in the structure's order.", "The formation energy is relative to bcc Na, hcp Tc and O₂ molecules.", "Our list of phases has no other structure of this formula, so none was compared.", "Technetium has no stable isotope, so this crystal is radioactive.", "The gap in r²SCAN is typically 20 to 30% too narrow, by our tests."], "structure": {"cell": {"a": 5.623, "b": 9.654, "c": 5.55, "beta": 110.57}, "sites": [["Na", "2a", 0, 0, 0], ["Na", "4g", 0, 0.3273, 0], ["Na", "4h", 0, 0.1666, 0.5], ["Tc", "2d", 0, 0.5, 0.5], ["O", "4i", 0.2966, 0, 0.7049], ["O", "8j", 0.2095, 0.361, 0.714]], "relaxed_in": "r²SCAN", "before_relaxation": {"source": "a calculated one from the Alexandria database", "space_group": "C2/m", "cell": {"a": 5.733, "b": 9.831, "c": 5.654, "beta": 110.78}, "sites": [["Na", "2a", 0, 0, 0], ["Na", "4g", 0, 0.329, 0], ["Na", "4h", 0, 0.1669, 0.5], ["Tc", "2d", 0, 0.5, 0.5], ["O", "4i", 0.2964, 0, 0.7034], ["O", "8j", 0.2091, 0.3613, 0.7146]]}}, "values": {"formation_energy_eV_per_atom": -1.744, "energy_above_hull_meV_per_atom": 0, "cohesive_energy_eV_per_atom": 4.13, "band_gap_eV": 1.82, "gap_is_direct": true, "least_direct_gap_eV": 1.82, "density_g_per_cm3": 3.64, "volume_Å3_per_atom": 11.75, "magnetic_order": "none", "dimensions_of_bonding": 3, "is_polar": false, "nearest_neighbours_Å": {"Tc–O": 1.87, "Na–O": 2.27}, "neighbours": {"Na1": "6 O (4 at 2.27 and 2 at 2.72 Å) [NaO₆ octahedron, uneven bonds, angles 72 to 108°]", "Na2": "6 O (2 at 2.31, 2 at 2.34 and 2 at 2.58 Å) [NaO₆ octahedron, uneven bonds, angles 70 to 99°]", "Na3": "6 O (4 at 2.31 and 2 at 2.35 Å) [NaO₆ octahedron, angles 70 to 101°]", "Tc": "6 O (2 at 1.87 and 4 at 1.90 Å) [TcO₆ octahedron]", "O1": "1 Tc at 1.87 Å and 5 Na (2 at 2.31, 2 at 2.34 and 1 at 2.72 Å)", "O2": "1 Tc at 1.90 Å and 5 Na at 2.27 to 2.58 Å"}, "shortest_distances_of_other_pairs_Å": {"Na–Na": 3.16, "Na–Tc": 3.18}, "lowest_mixture_of_other_formulas": [{"formula": "Na4TcO5", "space_group": "P-1", "share_of_atoms": 0.833, "formation_energy_eV_per_atom": -1.772, "structure_is_by_analogy": true}, {"formula": "Na2O2", "space_group": "P-62m", "share_of_atoms": 0.167, "formation_energy_eV_per_atom": -1.196, "structure_is_from": "the Materials Project"}], "energy_above_that_mixture_meV_per_atom": -68}, "notes_on_the_results": {"notes": ["Through their 6 O, Na1 and Na2 each share edges with 10 Na and 2 Tc, and corners with 4 Na (Na–O–Na 159 to 162°) and 2 Tc. Through its 6 O, Na3 shares edges with 9 Na and 3 Tc, and corners with 6 Na (Na–O–Na 159 to 162°). Through its 6 O, Tc shares edges with 12 Na, and corners with 6 Na.", "The relaxed crystal is itself among the listed phases, one built by analogy with a form of Na₅ReO₆.", "No moments survive from a start with parallel spins.", "The band gap is direct, at the zone-boundary point k = (0.5, 0.5, −0.5). Here k is in the reciprocal axes of the conventional cell."]}, "run_times": {"relaxation_and_ground_state": ["The learned potential PET-MAD, first guess at the structure, which DFT may not use (12 atoms): 15 s on 4 vCPUs (AMD EPYC).", "r²SCAN single point, 2 runs (12 atoms): 13 s (4×4×4 k-mesh, spin-polarised) and 21 s (288 k-points) on 4 vCPUs.", "r²SCAN relaxation (12 atoms, 4×4×4 k-mesh, 5 steps): 11 s on 4 vCPUs (AMD EPYC).", "r²SCAN single point with band energies (12 atoms, 4×4×4 k-mesh, bands at 150 k-points): 10 s on 16 vCPUs (Intel Xeon).", "r²SCAN single point with band energies, 2 runs (12 atoms, 4×4×4 k-mesh): 6 s (bands at 35 k-points) and 9 s (bands at 10 k-points) on 4 vCPUs.", "Together these used 7.7 vCPU-minutes."]}}